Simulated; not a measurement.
{"formula": "C16H8O9Sn3", "space_group": "P-1", "property": "electric field gradients and quadrupole couplings", "method": {"name": "r²SCAN+rVV10", "program": "dft", "known_error": "In our tests on 74 crystals, 83 quadrupole couplings of various elements lay typically 10% from the measured ones, and within 25% four times in five, though small ones can be far off."}, "notes": ["The gradients are for atoms at rest. Vzz is the tensor's principal value of largest size. A coupling is the size of eQVzz/h, for the isotope's tabulated quadrupole moment Q (Stone, IAEA, INDC(NDS)-0833, 2021). A site's number counts its element's sites in the structure's order.", "Spin–orbit coupling is left out, which can move the gradients at and beside Sn. In our tests it moved some heavy elements' by next to nothing, and Bi's in Bi₂Se₃ by over half.", "Our tests had no ²H. Where water or a CH₃, NH₃ or NH₄ group turns, a measured coupling is an average, and can be far smaller.", "The remaining notes are on the crystal's structure and ground state.", "The gap in r²SCAN+rVV10 is typically 20 to 30% too narrow, by our tests."], "caution": "Some of these results are doubtful; see the notes after them.", "values": {"sites": {"Sn1": {"Vzz_1e21_V_per_m2": -30.0, "asymmetry": 0.44}, "Sn2": {"Vzz_1e21_V_per_m2": -26.2, "asymmetry": 0.42}, "Sn3": {"Vzz_1e21_V_per_m2": -28.1, "asymmetry": 0.26}, "H1": {"Vzz_1e21_V_per_m2": 2.88, "asymmetry": 0.05, "isotope": "2H", "quadrupole_coupling_size_MHz": 0.199, "highest_NQR_line_MHz": 0.151}, "H2": {"Vzz_1e21_V_per_m2": 2.85, "asymmetry": 0.06, "isotope": "2H", "quadrupole_coupling_size_MHz": 0.197, "highest_NQR_line_MHz": 0.151}, "H3": {"Vzz_1e21_V_per_m2": 2.87, "asymmetry": 0.06, "isotope": "2H", "quadrupole_coupling_size_MHz": 0.199, "highest_NQR_line_MHz": 0.152}, "H4": {"Vzz_1e21_V_per_m2": 2.84, "asymmetry": 0.05, "isotope": "2H", "quadrupole_coupling_size_MHz": 0.196, "highest_NQR_line_MHz": 0.149}, "H5": {"Vzz_1e21_V_per_m2": 2.87, "asymmetry": 0.04, "isotope": "2H", "quadrupole_coupling_size_MHz": 0.198, "highest_NQR_line_MHz": 0.151}, "H6": {"Vzz_1e21_V_per_m2": 2.85, "asymmetry": 0.04, "isotope": "2H", "quadrupole_coupling_size_MHz": 0.197, "highest_NQR_line_MHz": 0.15}, "H7": {"Vzz_1e21_V_per_m2": 2.81, "asymmetry": 0.05, "isotope": "2H", "quadrupole_coupling_size_MHz": 0.194, "highest_NQR_line_MHz": 0.148}, "H8": {"Vzz_1e21_V_per_m2": 2.85, "asymmetry": 0.04, "isotope": "2H", "quadrupole_coupling_size_MHz": 0.197, "highest_NQR_line_MHz": 0.15}, "C1": {"Vzz_1e21_V_per_m2": 3.21, "asymmetry": 0.12}, "C2": {"Vzz_1e21_V_per_m2": 2.46, "asymmetry": 0.59}, "C3": {"Vzz_1e21_V_per_m2": 2.43, "asymmetry": 0.6}, "C4": {"Vzz_1e21_V_per_m2": 3.4, "asymmetry": 0.14}, "C5": {"Vzz_1e21_V_per_m2": 3.74, "asymmetry": 0.52}, "C6": {"Vzz_1e21_V_per_m2": 3.3, "asymmetry": 0.1}, "C7": {"Vzz_1e21_V_per_m2": 3.8, "asymmetry": 0.55}, "C8": {"Vzz_1e21_V_per_m2": 3.23, "asymmetry": 0.09}, "C9": {"Vzz_1e21_V_per_m2": 3.86, "asymmetry": 0.49}, "C10": {"Vzz_1e21_V_per_m2": 3.51, "asymmetry": 0.13}, "C11": {"Vzz_1e21_V_per_m2": 2.52, "asymmetry": 0.55}, "C12": {"Vzz_1e21_V_per_m2": 3.15, "asymmetry": 0.14}, "C13": {"Vzz_1e21_V_per_m2": 3.46, "asymmetry": 0.14}, "C14": {"Vzz_1e21_V_per_m2": 3.85, "asymmetry": 0.49}, "C15": {"Vzz_1e21_V_per_m2": 3.27, "asymmetry": 0.13}, "C16": {"Vzz_1e21_V_per_m2": 2.44, "asymmetry": 0.61}, "O1": {"Vzz_1e21_V_per_m2": -13.7, "asymmetry": 0.73, "Vzz_axis": "at 89° to its shortest bond (to C)", "isotope": "17O", "quadrupole_coupling_size_MHz": 8.5, "highest_NQR_line_MHz": 2.35}, "O2": {"Vzz_1e21_V_per_m2": -10.9, "asymmetry": 0.55, "Vzz_axis": "at 83° to its shortest bond (to C)", "isotope": "17O", "quadrupole_coupling_size_MHz": 6.75, "highest_NQR_line_MHz": 1.93}, "O3": {"Vzz_1e21_V_per_m2": -10.5, "asymmetry": 0.93, "Vzz_axis": "at 81° to its shortest bond (to C)", "isotope": "17O", "quadrupole_coupling_size_MHz": 6.49, "highest_NQR_line_MHz": 1.73}, "O4": {"Vzz_1e21_V_per_m2": -14.6, "asymmetry": 0.51, "Vzz_axis": "at 89° to its shortest bond (to C)", "isotope": "17O", "quadrupole_coupling_size_MHz": 9.05, "highest_NQR_line_MHz": 2.59}, "O5": {"Vzz_1e21_V_per_m2": 9.49, "asymmetry": 0.75, "Vzz_axis": "towards a neighbouring C", "isotope": "17O", "quadrupole_coupling_size_MHz": 5.87, "highest_NQR_line_MHz": 1.62}, "O6": {"Vzz_1e21_V_per_m2": -8.01, "asymmetry": 0.05, "Vzz_axis": "at 85° to its shortest bond (to Sn)", "isotope": "17O", "quadrupole_coupling_size_MHz": 4.96, "highest_NQR_line_MHz": 1.49}, "O7": {"Vzz_1e21_V_per_m2": -12.2, "asymmetry": 0.53, "Vzz_axis": "at 84° to its shortest bond (to C)", "isotope": "17O", "quadrupole_coupling_size_MHz": 7.52, "highest_NQR_line_MHz": 2.15}, "O8": {"Vzz_1e21_V_per_m2": 9.64, "asymmetry": 0.86, "Vzz_axis": "towards a neighbouring C", "isotope": "17O", "quadrupole_coupling_size_MHz": 5.97, "highest_NQR_line_MHz": 1.61}, "O9": {"Vzz_1e21_V_per_m2": -10.7, "asymmetry": 0.58, "Vzz_axis": "at 83° to its shortest bond (to C)", "isotope": "17O", "quadrupole_coupling_size_MHz": 6.63, "highest_NQR_line_MHz": 1.88}}}, "structure": {"cell": {"a": 6.882, "b": 7.076, "c": 18.974, "alpha": 84.28, "beta": 89.08, "gamma": 63.45}, "sites": [["Sn", "2i", 0.0089, 0.357, 0.2394], ["Sn", "2i", 0.3265, 0.0581, 0.7694], ["Sn", "2i", 0.4416, 0.5873, 0.2725], ["H", "2i", 0.0114, 0.6889, 0.4472], ["H", "2i", 0.1189, 0.6571, 0.5744], ["H", "2i", 0.2114, 0.149, 0.9279], ["H", "2i", 0.1789, 0.4307, 0.0162], ["H", "2i", 0.3148, 0.0179, 0.0547], ["H", "2i", 0.3694, 0.2005, 0.3817], ["H", "2i", 0.4191, 0.3796, 0.4814], ["H", "2i", 0.4439, 0.3402, 0.1161], ["C", "2i", 0.0075, 0.8237, 0.4708], ["C", "2i", 0.0564, 0.9291, 0.0716], ["C", "2i", 0.0574, 0.9829, 0.571], ["C", "2i", 0.0642, 0.8068, 0.5415], ["C", "2i", 0.1187, 0.8524, 0.1478], ["C", "2i", 0.1215, 0.0805, 0.9594], ["C", "2i", 0.1254, 0.9606, 0.6463], ["C", "2i", 0.1774, 0.0102, 0.0303], ["C", "2i", 0.1953, 0.6006, 0.8849], ["C", "2i", 0.3207, 0.4584, 0.0092], ["C", "2i", 0.3528, 0.5492, 0.9442], ["C", "2i", 0.4266, 0.1139, 0.4336], ["C", "2i", 0.452, 0.2143, 0.4893], ["C", "2i", 0.451, 0.7875, 0.3855], ["C", "2i", 0.4676, 0.4095, 0.0651], ["C", "2i", 0.4746, 0.8994, 0.4442], ["O", "2i", -0.0019, 0.7927, 0.1863], ["O", "2i", 0.0555, 0.5323, 0.8874], ["O", "2i", 0.1444, 0.1156, 0.6691], ["O", "2i", 0.1685, 0.789, 0.6844], ["O", "2i", 0.2085, 0.7115, 0.8288], ["O", "2i", 0.2795, 0.3716, 0.7499], ["O", "2i", 0.2933, 0.8419, 0.172], ["O", "2i", 0.3678, 0.891, 0.3252], ["O", "2i", 0.4842, 0.4099, 0.6057]], "relaxed_in": "r²SCAN+rVV10", "starting_structure": "a measured one from the Crystallography Open Database"}, "ground_state": {"method": "r²SCAN+rVV10", "program": "dft", "energy_above_hull_meV_per_atom": 220, "magnetic_order": "none"}, "notes_on_the_results": {"notes": ["By Löwdin's projections, O1's p orbital along the axis of Vzz holds 1.84 electrons, and the two across it 1.51 each on average; O4's p orbital along the axis of Vzz holds 1.85 electrons, and the two across it 1.50 each on average; O7's p orbital along the axis of Vzz holds 1.80 electrons, and the two across it 1.50 each on average. These counts move charge from anions to cations, so they compare only between sites with like neighbours, and to about 0.03 electron. In our tests such counts followed large changes of a gradient, but not always those of about 10%.", "Where the asymmetry is near 1, Vzz's sign and axis say little."]}, "run_times": {"this_property": ["r²SCAN+rVV10 single point with electric field gradients (72 atoms, 50 k-points): 42 s on 16 vCPUs (AMD EPYC).", "r²SCAN+rVV10 single point (72 atoms, 50 k-points): 95 s on 16 vCPUs (Intel Xeon).", "Together these used 37 vCPU-minutes."]}}